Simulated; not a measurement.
{"formula": "MoPt5", "space_group": "Cmmm", "property": "magnetic ground state among collinear orders", "method": {"name": "r²SCAN", "program": "dft", "known_error": "On metals with no moment on V to Ni or in an f shell in our tests, it told rightly whether a magnet has a net moment or is an antiferromagnet in 4 of 7, gave moments to 7 of 18 that have no magnetic order, and made weak magnets' moments several times too large. Its competing phases and elements may have used any of our builds. Put on one zero, their energies agreed within 0.13 meV per atom in nine of ten, but about one magnetic run in fifty ended in another state."}, "notes": ["The moments are spins alone, and a site's is that within a sphere whose radius is about 0.4 of its atom's shortest bond.", "A label such as Pt2 counts that element's sites, in the structure's order.", "The values with spin–orbit coupling rest on a further run, with no atom moved and the spins started along c. All the others leave it out.", "The polarisation is averaged over about 0.1 eV.", "r²SCAN can give a metal moments that are too large, or that the real one lacks, and can choose the wrong order."], "caution": "Some of these results are doubtful; see the notes after them.", "structure": {"cell": {"a": 3.907, "b": 11.852, "c": 3.958}, "sites": [["Mo", "2a", 0, 0, 0], ["Pt", "2c", 0.5, 0, 0.5], ["Pt", "4i", 0, 0.3409, 0], ["Pt", "4j", 0, 0.164, 0.5]], "relaxed_in": "r²SCAN", "starting_structure": "a calculated one from the Alexandria database"}, "values": {"magnetic_order": "ferromagnetic", "kind_of_order_is_decided_in_this_method": false, "net_moment_μB_per_formula_unit": 0.71, "magnetisation_T": 0.091, "site_moments_μB": {"Mo": 0.5, "Pt2": 0.04, "Pt3": 0.03}, "spin_polarisation_at_fermi_level_percent": 4, "with_spin_orbit": {"sizes_of_spin_moments_μB": {"Mo": 0.0}, "net_spin_moment_μB_per_formula_unit": 0.0}, "without_it_on_the_same_k_points": {"sizes_of_spin_moments_μB": {"Mo": 0.5}, "net_spin_moment_μB_per_formula_unit": 0.68}, "list_of_orders": [{"order": "spins opposed in none of the Mo–Mo pairs at 3.90 Å and all at 6.24 Å", "energy_meV_per_magnetic_atom": -2.7}, {"order": "parallel spins", "energy_meV_per_magnetic_atom": 0}, {"order": "spins opposed in all of the Mo–Mo pairs at 3.90 Å and half at 6.24 Å (0.4 μB on Mo)", "energy_meV_per_magnetic_atom": 3.5}, {"order": "no moments", "energy_meV_per_magnetic_atom": 10.9}]}, "ground_state": {"method": "r²SCAN", "program": "dft", "energy_above_hull_meV_per_atom": 40}, "notes_on_the_results": {"notes": ["By their coarse meshes of k-points, the list's energies can be several meV off.", "The magnetic order is undecided, since the lowest states are too close to rank with confidence. One of them has opposed spins and no net moment, and the values are for another.", "This is the lowest state found from eight collinear starts. The list's distances and energies, per Mo, are from rougher runs with fewer k-points, on the structure relaxed from parallel spins. With the two compared states relaxed and with the full k-points, the best other state lies 0.7 meV per Mo higher.", "Its states at the Fermi level have no value with spin–orbit coupling, since the ground state and the further runs with it and without it don't all have the same net moment, which may or may not be the coupling's doing.", "The moments vanish in a run with spin–orbit coupling, so the magnetic order that is given may exist only without it."]}}